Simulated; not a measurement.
{"series": "On α-AlF₃(01-12) at its sixfold site, one Al atom takes one tfac after another", "what_changes": "their number", "about": "These values are gathered from the members' own records, and the series may have further members that aren't given here. A pair of members is compared in the methods that have both. The methods disagree on it if two put it in opposite orders, each by more than any stated margin, and it's otherwise too close to tell if one is within that margin. Signs are counted likewise. A percentage is null where the mean size is within the margin. Agreement between methods doesn't show that they're right.", "quantities": [{"quantity": "the energy to take up the last ligand from its acid, in eV", "methods_and_checks": ["A model of a step in thermal atomic layer etching. Materials and reagents are varied systematically, so this pair needn't be a known or workable etch. Each value is the energy of its equation's right side less the left, so a large positive one is a very unfavourable step. What isn't in square brackets is a gas. Each gas is the one written molecule, though some would condense or form dimers, as those of Al and Ga do strongly. Plane-wave PAW DFT, with no zero-point terms. Learned potentials proposed the structures, r²SCAN+rVV10 converged them, and any other method is a single point on those. RPBE has no dispersion term, so can put a state that dispersion binds, as it does a large adsorbed molecule, far too high. This sort missed our check against the temperatures at which chlorosilanes and TiCl₄ begin to etch fluoride powders, which tests only an order. Over 17 cases, the energy of an atom's whole removal from one flat face in r²SCAN+rVV10 put 28 of 38 like pairs (74%) in the measured order, where the mark was 75% and chance gives 50%. Those cases rest on seven slabs, and no other ligand or sort of surface was tested. With two or more ligands on the atom, one search alone can miss a far lower form. "], "members": [{"member": "1", "note": "[surface] + Htfac → [Al with 1 tfac] + HF. tfac is trifluoroacetylacetonate.", "r²SCAN+rVV10": -1.47, "HSE06-D3(BJ)": -1.22, "rev-vdW-DF2": -1.11, "RPBE": 0.13, "ωB97M-V": -1.49}, {"member": "2", "note": "[Al with 1 tfac] + Htfac → [Al with 2 tfac] + HF. tfac is trifluoroacetylacetonate. By a learned potential, the surface with 2 tfac on its Al atom and 2 F fewer is metastable by about 1.2 eV.", "r²SCAN+rVV10": 0.01, "HSE06-D3(BJ)": 0.31, "rev-vdW-DF2": 0.28, "RPBE": 1.8, "ωB97M-V": -0.07}, {"member": "3", "note": "[Al with 2 tfac] + Htfac → [Al with 3 tfac] + HF. With 3 tfac, the Al atom has moved 2.1 Å from its site, and is already partly removed. tfac is trifluoroacetylacetonate. By a learned potential, the surface with 3 tfac on its Al atom and 3 F fewer is metastable by about 1.5 eV. Its own record lists a doubt.", "r²SCAN+rVV10": 1.03, "HSE06-D3(BJ)": 0.85, "rev-vdW-DF2": 0.97, "RPBE": 1.37, "ωB97M-V": 0.88}], "agreement": {"margin": 0.03, "all methods but RPBE": {"on_each_member's_sign": {"agree": 2, "disagree": 1}, "on_each_pair's_order": {"agree": 3, "disagree": 0}}, "all methods": {"on_each_member's_sign": {"agree": 1, "disagree": 2}, "on_each_pair's_order": {"agree": 2, "disagree": 1}}, "HSE06-D3(BJ) against r²SCAN+rVV10": {"on_each_member's_sign": {"agree": 2, "disagree": 0, "too_close_to_tell": 1}, "on_each_pair's_order": {"agree": 3, "disagree": 0}, "mean_difference": 0.123, "mean_absolute_difference_as_percent_of_the_mean_size": 29.1, "mean_absolute_difference_in_changes_between_members_as_percent_of_their_mean_size": 19.2}, "rev-vdW-DF2 against r²SCAN+rVV10": {"on_each_member's_sign": {"agree": 2, "disagree": 0, "too_close_to_tell": 1}, "on_each_pair's_order": {"agree": 3, "disagree": 0}, "mean_difference": 0.19, "mean_absolute_difference_as_percent_of_the_mean_size": 27.5, "mean_absolute_difference_in_changes_between_members_as_percent_of_their_mean_size": 16.8}, "ωB97M-V against r²SCAN+rVV10": {"on_each_member's_sign": {"agree": 2, "disagree": 0, "too_close_to_tell": 1}, "on_each_pair's_order": {"agree": 3, "disagree": 0}, "mean_difference": -0.0833, "mean_absolute_difference_as_percent_of_the_mean_size": 10.0, "mean_absolute_difference_in_changes_between_members_as_percent_of_their_mean_size": 5.2}, "RPBE against r²SCAN+rVV10": {"on_each_member's_sign": {"agree": 1, "disagree": 1, "too_close_to_tell": 1}, "on_each_pair's_order": {"agree": 2, "disagree": 1}, "mean_difference": 1.24, "mean_absolute_difference_as_percent_of_the_mean_size": 148.6, "mean_absolute_difference_in_changes_between_members_as_percent_of_their_mean_size": 58.0}}}, {"quantity": "the energy for the atom to leave with its ligands, in eV", "methods_and_checks": ["A model of a step in thermal atomic layer etching. Materials and reagents are varied systematically, so this pair needn't be a known or workable etch. Each value is the energy of its equation's right side less the left, so a large positive one is a very unfavourable step. What isn't in square brackets is a gas. Each gas is the one written molecule, though some would condense or form dimers, as those of Al and Ga do strongly. Plane-wave PAW DFT, with no zero-point terms. Learned potentials proposed the structures, r²SCAN+rVV10 converged them, and any other method is a single point on those. RPBE has no dispersion term, so can put a state that dispersion binds, as it does a large adsorbed molecule, far too high. This sort missed our check against the temperatures at which chlorosilanes and TiCl₄ begin to etch fluoride powders, which tests only an order. Over 17 cases, the energy of an atom's whole removal from one flat face in r²SCAN+rVV10 put 28 of 38 like pairs (74%) in the measured order, where the mark was 75% and chance gives 50%. Those cases rest on seven slabs, and no other ligand or sort of surface was tested. With two or more ligands on the atom, one search alone can miss a far lower form. "], "members": [{"member": "1", "note": "[Al with 1 tfac] → [vacancy] + AlF₂(tfac). In r²SCAN+rVV10 the vacancy can heal by 0.8 eV.", "r²SCAN+rVV10": 6.19, "HSE06-D3(BJ)": 5.48, "rev-vdW-DF2": 5.04, "RPBE": 2.46, "ωB97M-V": 5.95}, {"member": "2", "note": "[Al with 2 tfac] → [vacancy] + AlF(tfac)₂. By a learned potential, the surface with 2 tfac on its Al atom and 2 F fewer is metastable by about 1.2 eV. In r²SCAN+rVV10 the vacancy can heal by 0.8 eV.", "r²SCAN+rVV10": 6.15, "HSE06-D3(BJ)": 5.14, "rev-vdW-DF2": 4.82, "RPBE": 0.94, "ωB97M-V": 5.93}, {"member": "3", "note": "[Al with 3 tfac] → [vacancy] + Al(tfac)₃. With 3 tfac, the Al atom has moved 2.1 Å from its site, and is already partly removed. By a learned potential, the surface with 3 tfac on its Al atom and 3 F fewer is metastable by about 1.5 eV. In r²SCAN+rVV10 the vacancy can heal by 0.8 eV. Its own record lists a doubt.", "r²SCAN+rVV10": 4.83, "HSE06-D3(BJ)": 4.05, "rev-vdW-DF2": 3.64, "RPBE": -0.23, "ωB97M-V": 4.7}], "agreement": {"margin": 0.03, "all methods but RPBE": {"on_each_member's_sign": {"agree": 3, "disagree": 0}, "on_each_pair's_order": {"agree": 2, "disagree": 0, "too_close_to_tell": 1}}, "all methods": {"on_each_member's_sign": {"agree": 2, "disagree": 1}, "on_each_pair's_order": {"agree": 2, "disagree": 0, "too_close_to_tell": 1}}, "HSE06-D3(BJ) against r²SCAN+rVV10": {"on_each_member's_sign": {"agree": 3, "disagree": 0}, "on_each_pair's_order": {"agree": 3, "disagree": 0}, "mean_difference": -0.833, "mean_absolute_difference_as_percent_of_the_mean_size": 14.6, "mean_absolute_difference_in_changes_between_members_as_percent_of_their_mean_size": 22.1}, "rev-vdW-DF2 against r²SCAN+rVV10": {"on_each_member's_sign": {"agree": 3, "disagree": 0}, "on_each_pair's_order": {"agree": 3, "disagree": 0}, "mean_difference": -1.22, "mean_absolute_difference_as_percent_of_the_mean_size": 21.4, "mean_absolute_difference_in_changes_between_members_as_percent_of_their_mean_size": 13.2}, "ωB97M-V against r²SCAN+rVV10": {"on_each_member's_sign": {"agree": 3, "disagree": 0}, "on_each_pair's_order": {"agree": 2, "disagree": 0, "too_close_to_tell": 1}, "mean_difference": -0.197, "mean_absolute_difference_as_percent_of_the_mean_size": 3.4, "mean_absolute_difference_in_changes_between_members_as_percent_of_their_mean_size": 8.1}, "RPBE against r²SCAN+rVV10": {"on_each_member's_sign": {"agree": 2, "disagree": 1}, "on_each_pair's_order": {"agree": 3, "disagree": 0}, "mean_difference": -4.67, "mean_absolute_difference_as_percent_of_the_mean_size": 81.5, "mean_absolute_difference_in_changes_between_members_as_percent_of_their_mean_size": 108.8}}}, {"quantity": "the energy of the whole removal from this site, in eV", "methods_and_checks": ["A model of a step in thermal atomic layer etching. Materials and reagents are varied systematically, so this pair needn't be a known or workable etch. Each value is the energy of its equation's right side less the left, so a large positive one is a very unfavourable step. What isn't in square brackets is a gas. Each gas is the one written molecule, though some would condense or form dimers, as those of Al and Ga do strongly. Plane-wave PAW DFT, with no zero-point terms. Learned potentials proposed the structures, r²SCAN+rVV10 converged them, and any other method is a single point on those. RPBE has no dispersion term, so can put a state that dispersion binds, as it does a large adsorbed molecule, far too high. This sort missed our check against the temperatures at which chlorosilanes and TiCl₄ begin to etch fluoride powders, which tests only an order. Over 17 cases, the energy of an atom's whole removal from one flat face in r²SCAN+rVV10 put 28 of 38 like pairs (74%) in the measured order, where the mark was 75% and chance gives 50%. Those cases rest on seven slabs, and no other ligand or sort of surface was tested. With two or more ligands on the atom, one search alone can miss a far lower form. "], "members": [{"member": "1", "note": "[surface] + Htfac → [vacancy] + AlF₂(tfac) + HF. In r²SCAN+rVV10 the vacancy can heal by 0.8 eV.", "r²SCAN+rVV10": 4.72, "HSE06-D3(BJ)": 4.27, "rev-vdW-DF2": 3.93, "RPBE": 2.59, "ωB97M-V": 4.47}, {"member": "2", "note": "[surface] + 2 Htfac → [vacancy] + AlF(tfac)₂ + 2 HF. In r²SCAN+rVV10 the vacancy can heal by 0.8 eV.", "r²SCAN+rVV10": 4.69, "HSE06-D3(BJ)": 4.24, "rev-vdW-DF2": 4.0, "RPBE": 2.87, "ωB97M-V": 4.37}, {"member": "3", "note": "[surface] + 3 Htfac → [vacancy] + Al(tfac)₃ + 3 HF. In r²SCAN+rVV10 the vacancy can heal by 0.8 eV. Its own record lists a doubt.", "r²SCAN+rVV10": 4.4, "HSE06-D3(BJ)": 4.0, "rev-vdW-DF2": 3.79, "RPBE": 3.07, "ωB97M-V": 4.02}], "agreement": {"margin": 0.03, "all methods but RPBE": {"on_each_member's_sign": {"agree": 3, "disagree": 0}, "on_each_pair's_order": {"agree": 2, "disagree": 1}}, "all methods": {"on_each_member's_sign": {"agree": 3, "disagree": 0}, "on_each_pair's_order": {"agree": 0, "disagree": 3}}, "HSE06-D3(BJ) against r²SCAN+rVV10": {"on_each_member's_sign": {"agree": 3, "disagree": 0}, "on_each_pair's_order": {"agree": 2, "disagree": 0, "too_close_to_tell": 1}, "mean_difference": -0.433, "mean_absolute_difference_as_percent_of_the_mean_size": 9.4, "mean_absolute_difference_in_changes_between_members_as_percent_of_their_mean_size": 15.6}, "rev-vdW-DF2 against r²SCAN+rVV10": {"on_each_member's_sign": {"agree": 3, "disagree": 0}, "on_each_pair's_order": {"agree": 2, "disagree": 0, "too_close_to_tell": 1}, "mean_difference": -0.697, "mean_absolute_difference_as_percent_of_the_mean_size": 15.1, "mean_absolute_difference_in_changes_between_members_as_percent_of_their_mean_size": 56.2}, "ωB97M-V against r²SCAN+rVV10": {"on_each_member's_sign": {"agree": 3, "disagree": 0}, "on_each_pair's_order": {"agree": 2, "disagree": 0, "too_close_to_tell": 1}, "mean_difference": -0.317, "mean_absolute_difference_as_percent_of_the_mean_size": 6.9, "mean_absolute_difference_in_changes_between_members_as_percent_of_their_mean_size": 40.6}, "RPBE against r²SCAN+rVV10": {"on_each_member's_sign": {"agree": 3, "disagree": 0}, "on_each_pair's_order": {"agree": 0, "disagree": 2, "too_close_to_tell": 1}, "mean_difference": -1.76, "mean_absolute_difference_as_percent_of_the_mean_size": 38.2, "mean_absolute_difference_in_changes_between_members_as_percent_of_their_mean_size": 250.0}}}, {"quantity": "the energy of the whole removal from the bulk crystal, in eV", "methods_and_checks": ["A model of a step in thermal atomic layer etching. Materials and reagents are varied systematically, so this pair needn't be a known or workable etch. Each value is the energy of its equation's right side less the left, so a large positive one is a very unfavourable step. What isn't in square brackets is a gas. Each gas is the one written molecule, though some would condense or form dimers, as those of Al and Ga do strongly. Plane-wave PAW DFT, with no zero-point terms. Learned potentials proposed the structures, r²SCAN+rVV10 converged them, and any other method is a single point on those. RPBE has no dispersion term, so can put a state that dispersion binds, as it does a large adsorbed molecule, far too high. This sort missed our check against the temperatures at which chlorosilanes and TiCl₄ begin to etch fluoride powders, which tests only an order. Over 17 cases, the energy of an atom's whole removal from one flat face in r²SCAN+rVV10 put 28 of 38 like pairs (74%) in the measured order, where the mark was 75% and chance gives 50%. Those cases rest on seven slabs, and no other ligand or sort of surface was tested. With two or more ligands on the atom, one search alone can miss a far lower form. "], "members": [{"member": "1", "note": "[Al's share of the crystal] + Htfac → AlF₂(tfac) + HF.", "r²SCAN+rVV10": 2.39, "HSE06-D3(BJ)": 2.1, "rev-vdW-DF2": 1.95, "RPBE": 1.08, "ωB97M-V": 2.2}, {"member": "2", "note": "[Al's share of the crystal] + 2 Htfac → AlF(tfac)₂ + 2 HF.", "r²SCAN+rVV10": 2.37, "HSE06-D3(BJ)": 2.07, "rev-vdW-DF2": 2.01, "RPBE": 1.36, "ωB97M-V": 2.1}, {"member": "3", "note": "[Al's share of the crystal] + 3 Htfac → Al(tfac)₃ + 3 HF. Its own record lists a doubt.", "r²SCAN+rVV10": 2.07, "HSE06-D3(BJ)": 1.84, "rev-vdW-DF2": 1.81, "RPBE": 1.56, "ωB97M-V": 1.76}], "agreement": {"margin": 0.03, "all methods but RPBE": {"on_each_member's_sign": {"agree": 3, "disagree": 0}, "on_each_pair's_order": {"agree": 2, "disagree": 1}}, "all methods": {"on_each_member's_sign": {"agree": 3, "disagree": 0}, "on_each_pair's_order": {"agree": 0, "disagree": 3}}, "HSE06-D3(BJ) against r²SCAN+rVV10": {"on_each_member's_sign": {"agree": 3, "disagree": 0}, "on_each_pair's_order": {"agree": 2, "disagree": 0, "too_close_to_tell": 1}, "mean_difference": -0.273, "mean_absolute_difference_as_percent_of_the_mean_size": 12.0, "mean_absolute_difference_in_changes_between_members_as_percent_of_their_mean_size": 21.9}, "rev-vdW-DF2 against r²SCAN+rVV10": {"on_each_member's_sign": {"agree": 3, "disagree": 0}, "on_each_pair's_order": {"agree": 2, "disagree": 0, "too_close_to_tell": 1}, "mean_difference": -0.353, "mean_absolute_difference_as_percent_of_the_mean_size": 15.5, "mean_absolute_difference_in_changes_between_members_as_percent_of_their_mean_size": 56.3}, "ωB97M-V against r²SCAN+rVV10": {"on_each_member's_sign": {"agree": 3, "disagree": 0}, "on_each_pair's_order": {"agree": 2, "disagree": 0, "too_close_to_tell": 1}, "mean_difference": -0.257, "mean_absolute_difference_as_percent_of_the_mean_size": 11.3, "mean_absolute_difference_in_changes_between_members_as_percent_of_their_mean_size": 37.5}, "RPBE against r²SCAN+rVV10": {"on_each_member's_sign": {"agree": 3, "disagree": 0}, "on_each_pair's_order": {"agree": 0, "disagree": 2, "too_close_to_tell": 1}, "mean_difference": -0.943, "mean_absolute_difference_as_percent_of_the_mean_size": 41.4, "mean_absolute_difference_in_changes_between_members_as_percent_of_their_mean_size": 250.0}}}]}